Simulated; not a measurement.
{"material": "amorphous Sb₁₆S₆₆.₄Se₁₇.₆", "family": "chalcogenide glasses", "design": {"Ge": 0, "As": 0, "Sb": 16, "Si": 0, "Ga": 0, "chalcogens": {"S": 79, "Se": 21}}, "nominal_atomic_percent": {"Sb": 16, "S": 66.36, "Se": 17.64}, "method": "Two learned potentials were used, both NEPs fitted to r²SCAN-D3. The second is the first, fitted further with 1,739 structures of Sb with S, Se or Te. The first cooled 16 melts of about 400 atoms from 1400 K at 0.5 K/ps in LAMMPS. The second cooled 16 melts of about 400 atoms from 1400 K at 0.5 K/ps in LAMMPS. The melts were cooled under 0.1 GPa, which was then released. The density and the number density are the first potential's, at 300 K, over the 16 of its glasses that stayed amorphous. The neighbours are the second's, at 300 K, over the 16 of its own that stayed amorphous, and its density is given apart, as that hasn't been compared with measurements. The mean coordination counts an atom's neighbours, which lie within 1.18 times the sum of the covalent radii. The neighbours are counted in the same way. The rest are means over small cells of about 79 atoms, which the second potential quenched faster, at its own density. r²SCAN-D3 in the DFT code relaxed the atoms without spin, with the volume held, and HSE06 was run on the result. A gap lies between a cell's highest filled and lowest empty levels at Γ. The gap without tail states leaves about four orbitals per hundred atoms out of each band. The formation energy is from the elements' crystals, with no correction. The quench is many orders of magnitude faster than any real melt's, and the glass has no hydrogen or pores, so a deposited film may be denser or lighter. This composition may crystallise or unmix when it is really melted. The potentials' structures are approximate, which can leave the gaps a little too narrow, and the second's haven't been compared with measurements. No glass with Sb and without Ge was compared with measurements. In such selenides the first potential has given Sb four Se at 2.72 Å, where measured Ge–Ga–Sb–Se glasses have three at 2.58 Å, so its network, and with it the density, may be an artefact.", "check_against_measurements": {"summary": "This method's density was compared with 44 bulk chalcogenide glasses. It was 5% low on average and 12% low at worst, and a change between any two was off by 4.4% (root mean square). Between like glasses of one series it did no better than keeping the volume of an atom constant. The error follows the composition, for a reason that is unchecked. Ge–As–Se glasses with at most 25% Ge and at least 60% Se were 6 to 10% too light and GeS₂ 12%, while selenides with 33 to 40% Ge were within 2%, glasses with Ga within about 3%, and tellurides 0 to 5% too light. The number density is the same quantity over the known mean mass, so it has the same errors. No deposited film was compared, and nor was any gap, formation energy or coordination number.", "properties": {"density": {"bar": "met", "least_change_taken_as_resolved": "13%"}, "number density": {"bar": "met", "least_change_taken_as_resolved": "13%"}}}, "density_g_per_cm3": {"mean": 3.227, "standard_error": 0.006}, "atoms_per_nm3": {"mean": 35.539, "standard_error": 0.068}, "mean_coordination": {"mean": 2.171, "standard_error": 0.002}, "formation_energy_ev_per_atom": {"mean": -0.011, "standard_error": 0.004}, "r2scan_gap_ev": null, "r2scan_gap_without_tail_states_ev": {"mean": 1.935, "standard_error": 0.044}, "hse06_gap_ev": null, "hse06_gap_without_tail_states_ev": {"mean": 2.534, "standard_error": 0.055}, "each_glass_density_g_per_cm3": [3.222, 3.205, 3.252, 3.229, 3.227, 3.22, 3.205, 3.274, 3.227, 3.224, 3.234, 3.212, 3.247, 3.233, 3.165, 3.258], "neighbours": {"Sb": {"S": {"number": 2.475, "distance_angstrom": 2.507}, "Se": {"number": 0.599, "distance_angstrom": 2.651}}, "S": {"Sb": {"number": 0.597, "distance_angstrom": 2.507}, "S": {"number": 1.182, "distance_angstrom": 2.055}, "Se": {"number": 0.221, "distance_angstrom": 2.223}}, "Se": {"Sb": {"number": 0.543, "distance_angstrom": 2.651}, "S": {"number": 0.831, "distance_angstrom": 2.223}, "Se": {"number": 0.625, "distance_angstrom": 2.371}}}, "small_cells": {"asked": 6, "relaxed": 6, "with_hse06": 6, "whose_relaxation_ended_early": 0, "with_crystalline_order": 0}, "second_potentials_density_g_per_cm3": {"mean": 3.135, "standard_error": 0.006}, "notes_on_the_results": {"why_null": "Values of r2scan_gap_ev and hse06_gap_ev that aren't known to be sound are left out."}, "run_times": ["the first learned potential's quench at 0.5 K/ps in LAMMPS, 4 melts to a run, 4 runs (399 to 401 atoms): 6,089 to 9,739 s each on 4 vCPUs (AMD EPYC).", "the second learned potential's quench at 0.5 K/ps in LAMMPS, 16 melts to a run: 6,458 s on 16 vCPUs (AMD EPYC).", "the second learned potential's quench of small cells in LAMMPS, 6 cells to a run: 127 s on 8 vCPUs (AMD EPYC).", "r²SCAN-D3 relaxation of the atoms in the DFT code, 6 cells to a run: 786 s on 16 vCPUs (Intel Xeon).", "HSE06 single point, 6 cells to a run: 286 s on 16 vCPUs (Intel Xeon).", "r²SCAN-D3 single point, 6 cells to a run: 84 s on 16 vCPUs (Intel Xeon)."]}